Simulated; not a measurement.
{"formula": "Cs8Au3Br4Cl", "space_group": "R-3m", "property": "Bader charges", "method": {"name": "r²SCAN+rVV10, with Bader's analysis of the density", "program": "our DFT code", "known_error": "In our tests on over 100 crystals, our DFT code's and VASP's mean charges of an element differed by 0.01 e in the median, and by about 0.3 e at most, in perchlorates, where our DFT code's match a calculation with all the electrons."}, "notes": ["A Bader charge is not an oxidation state: in a salt it's usually smaller, and in an alloy it also counts how the atoms share the space.", "Our own script averages the atoms' charges, and gives any maximum of the density on a bond between two like atoms of a non-metal or metalloid to those atoms.", "The values leave out spin–orbit coupling.", "The remaining notes are on the crystal's structure and ground state.", "In our tests on compounds of Rh, Ir, Pd, Pt or Au with oxygen or a halogen, the gap in r²SCAN+rVV10 was typically 30 to 50% narrower than HSE06's, which may itself be too wide."], "structure": {"cell": {"a": 10.102, "c": 24.875}, "sites": [["Cs", "6c", 0, 0, 0.2498], ["Cs", "18h", 0.1642, 0.8358, 0.5816], ["Au", "9d", 0.5, 0, 0.5], ["Br", "3a", 0, 0, 0], ["Br", "9e", 0.5, 0, 0], ["Cl", "3b", 0, 0, 0.5]], "relaxed_in": "r²SCAN+rVV10", "starting_structure": "a calculated one from the Alexandria database"}, "values": {"mean_charges_e": {"Cs": 0.82, "Au": -0.78, "Br": -0.83, "Cl": -0.86}, "mean_basin_volumes_Å3": {"Cs": 40.5, "Au": 50.6, "Br": 48.2, "Cl": 41.4}}, "ground_state": {"method": "r²SCAN+rVV10", "program": "our DFT code", "energy_above_hull_meV_per_atom": 70, "magnetic_order": "none"}, "notes_on_the_results": {"notes": ["The basins leave out 3% of the cell, where the density is under 0.001 electrons per bohr³."]}, "run_times": {"this_property": ["Our DFT code, r²SCAN+rVV10 single point with Bader charges (16 atoms, 4×4×4 k-mesh): 34 s on 16 vCPUs (Intel Xeon)."]}}